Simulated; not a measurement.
{"title": "Infrared bands before and after a step. SiH₂Cl₂(g) → SiHCl₂* + H*, at the two atoms of one dimer (bare Si and bare Si) on Si(001)-2×1", "sort": "dissociative adsorption", "process": "epitaxy on Si from the vapour, or its doping, pretreatment or contamination", "equation": "SiH₂Cl₂(g) → SiHCl₂* + H*", "surface": "Si(001)-2×1: rows of dimers, eight to a cell. It is clean. The site is the two atoms of one dimer (Si and Si), which are bare. In the equation, * marks a group on the surface.", "molecules": ["dichlorosilane"], "series": [{"series": "dissociative adsorption, as the reaction changes (crystal: Si; face: (001)-2×1; cover of the other sites: none; at the two atoms of one dimer (bare Si and bare Si))", "what_changes": "the reaction", "here": "SiH₂Cl₂(g) → SiHCl₂* + H*"}, {"series": "dissociative adsorption, as the crystal changes (reaction: SiH₂Cl₂(g) → SiHCl₂* + H*; face: (001)-2×1; cover of the other sites: none; site: the two atoms of one dimer)", "what_changes": "the crystal", "here": "Si, at the two atoms of one dimer (bare Si and bare Si)"}, {"series": "dissociative adsorption, as the crystal changes (reaction: SiH₂Cl₂(g) → SiHCl₂* + H*; face: (001)-2×1; cover of the other sites: none; strain: that of growth on Si; at the two atoms of one dimer (bare Si and bare Si))", "what_changes": "the crystal", "here": "Si"}, {"series": "dissociative adsorption, as the face changes (reaction: SiH₂Cl₂(g) → SiHCl₂* + H*; crystal: Si; cover of the other sites: none)", "what_changes": "the face", "here": "(001)-2×1, at the two atoms of one dimer (bare Si and bare Si)"}, {"series": "dissociative adsorption, as the cover of the other sites changes (reaction: SiH₂Cl₂(g) → SiHCl₂* + H*; crystal: Si; face: (001)-2×1; at the two atoms of one dimer (bare Si and bare Si))", "what_changes": "the cover of the other sites", "here": "none"}, {"series": "dissociative adsorption, as the site changes (reaction: SiH₂Cl₂(g) → SiHCl₂* + H*; crystal: Si; face: (001)-2×1; cover of the other sites: none)", "what_changes": "the site", "here": "at the two atoms of one dimer (bare Si and bare Si)"}, {"series": "dissociative adsorption, as the site's atoms change (reaction: SiH₂Cl₂(g) → SiHCl₂* + H*; crystal: Si; face: (001)-2×1; cover of the other sites: none; site: the two atoms of one dimer)", "what_changes": "the site's atoms", "here": "at the two atoms of one dimer (bare Si and bare Si)"}, {"series": "dissociative adsorption, as the strain changes (reaction: SiH₂Cl₂(g) → SiHCl₂* + H*; crystal: Si; face: (001)-2×1; cover of the other sites: none; at the two atoms of one dimer (bare Si and bare Si))", "what_changes": "the strain", "here": "none"}, {"series": "dissociative adsorption, as the top layers change (reaction: SiH₂Cl₂(g) → SiHCl₂* + H*; crystal: Si; face: (001)-2×1; cover of the other sites: none; site: the two atoms of one dimer)", "what_changes": "the top layers", "here": "the crystal's own, at the two atoms of one dimer (bare Si and bare Si)"}, {"series": "dissociative adsorption, as a guest atom changes (reaction: SiH₂Cl₂(g) → SiHCl₂* + H*; crystal: Si; face: (001)-2×1; cover of the other sites: none; at the two atoms of one dimer (bare Si and bare Si))", "what_changes": "a guest atom", "here": "none"}], "method": {"structures": "The slab has 7 atomic layers, and was built at the bulk's r²SCAN+rVV10 lattice constants. Its lowest two layers are held, as is the underside's ending of H. The top's reconstruction and cover were chosen, and weren't tested against others. A learned potential (or in a few steps a rule) proposed the step's product, and r²SCAN+rVV10 in our DFT code relaxed it and the surface before the step. Lower forms may exist. The periodic cell is 15.37 by 15.37 Å at 90°, with about 10 Å of vacuum along z. For this record each method relaxed all but the 64 held atoms again, in that same cell, by our quasi-Newton optimiser on VASP's forces, to 0.015 eV/Å unless a doubt says otherwise.", "dft": "Plane-wave PAW DFT in VASP 6.6.1, with a cutoff of 520 eV, the single k-point (0.25, 0.25), Gaussian smearing of 0.02 eV, a dipole correction, and no spin unless a note says so. A value is r²SCAN+rVV10's unless it names another method.", "vibrations": "Each method's force constants are from central differences of its forces, at ±0.03 Å, or ±0.015 Å for an H on C, N, O, F or another H. Only the atoms whose positions are listed move: the added and the reacting groups, some other groups whose bond to H the step stretches, shortens or turns, and some of the atoms that hold them. The others are held in place, and atoms that a translation of the slab relates share their constants.", "bands": "A band gathers nearby modes with one assignment, and gives their summed intensity and their mean wavenumber, weighted by the intensities of r²SCAN+rVV10's modes. Another method's modes, and those with every moving H replaced by D, are matched by overlap, and left out where that is poor. Modes under 300 cm⁻¹ aren't given, nor the slab's own, nor most that are dark because like groups move out of phase. A band's coupling is the kinetic energy that the held neighbours would have as free masses, as a share of its own. It's stated from 4%, where the band is less sure, and the band is left out from 8%, or from 30% for a ligand's own motion. Some that are given still lie among the slab's own phonons, and would mix with them.", "assignments": "Our code makes the assignments, by each bond's share of the potential energy and the bends' kinetic energies. Shares are rough for bends, and for bonds in a ring or a bridge, so a name with a share under half is unsure too. “On” lists a group's bonded neighbours, and a dash says nothing of a bond's order. Symmetric and antisymmetric compare a bridge's bonds to like atoms, and otherwise the like bonds of the atom that is named first. A force constant is the Cartesian one between the bond's two atoms, along the bond, and not a valence one.", "intensities": "An intensity is the usual double-harmonic one, per mole of cells, for only the named directions of the field. The normal one is from the slope of the whole cell's dipole, so it includes the slab's screening, and is that for a field in the vacuum. That slope is found from the forces in fields of ±0.1 V/Å. The in-plane one sums both directions, from PBEsol's Born charges by perturbation theory, with no dipole correction. These are rough on so few k-points, and what their sum misses zero by is taken off the slab's own heavy atoms. ", "anharmonicity": "“With anharmonicity” is an estimate for stretches of H, which takes each bond as a Morse oscillator whose exponent is from DFT's forces at ±0.06 Å, with one exponent for all of a carbon's H. It's rough for hydrogen-bonded groups."}, "known_errors": ["Against 31 measured bands of groups on semiconductors, r²SCAN+rVV10's wavenumbers (with anharmonicity for stretches of H, and otherwise harmonic) are a median 0.6% off, or 12 cm⁻¹, with 12 too high. 30 are within 6%, and the worst is 7% off. Of 23 differences of 20 cm⁻¹ or more between like bands, 23 have the right sign, and their median error is 30%. That passed our marks, which were a median of 2.5%, nine in ten within 6%, four signs in five, and differences to 50%.", "Intensities weren't checked on surfaces. In 21 measured bands of 8 small gases, r²SCAN+rVV10's are a median 18% off, and lie between 0.7 and 1.6 times the measured ones, which are themselves unsure by 10 to 20%.", "On 10 structures, letting one more shell of atoms move moved the bands above 1200 cm⁻¹ by a median of under 0.1% (at most 0.9%), and moved or split the lower ones by a median 0.7% (at most 7.4%). The former's intensities of over 10 km/mol changed by a median of under 1% (at most 87%).", "On 10 structures, a cutoff of 800 eV with finer grids (or on a metal a finer k-mesh and semicore shells) moved the bands above 1200 cm⁻¹ by a median 0.4% (at most 0.9%), and moved or split the lower ones by a median 0.2% (at most 2.1%). The former's intensities of over 10 km/mol changed by a median 3% (at most 25%).", "Wavenumbers are unscaled, and are for this one structure at rest, with its periodic images moving in phase. Overtones, Fermi resonances, line widths, temperature, other conformers and sites, and coupling to groups that are held are all left out."], "after_the_step": {"moving_atoms": "Si₃H₂Cl₂", "modes_given": "9 of 21", "bands": [{"assignment": "Si–H stretch of SiH on two Cl and Si", "at": "Si145", "modes": 1, "harmonic_per_cm": {"r²SCAN+rVV10": 2206, "rev-vdW-DF2": 2125, "PBEsol": 2136}, "with_anharmonicity_per_cm": 2125, "harmonic_with_D_per_cm": 1587, "normal_intensity_km_per_mol": {"r²SCAN+rVV10": 0.1, "rev-vdW-DF2": 0.1, "PBEsol": 0.2}, "in_plane_intensity_km_per_mol": {"PBEsol": 170}, "bond_Å": {"r²SCAN+rVV10": 1.482, "rev-vdW-DF2": 1.495, "PBEsol": 1.497}, "force_constant_eV_per_Å2": 16.9}, {"assignment": "Si–H stretch of SiH on three Si", "at": "Si12", "modes": 1, "harmonic_per_cm": {"r²SCAN+rVV10": 2164, "rev-vdW-DF2": 2084, "PBEsol": 2094}, "with_anharmonicity_per_cm": 2083, "harmonic_with_D_per_cm": 1556, "normal_intensity_km_per_mol": {"r²SCAN+rVV10": 8.5, "rev-vdW-DF2": 8.6, "PBEsol": 6.6}, "in_plane_intensity_km_per_mol": {"PBEsol": 6.9}, "bond_Å": {"r²SCAN+rVV10": 1.492, "rev-vdW-DF2": 1.505, "PBEsol": 1.507}, "force_constant_eV_per_Å2": 16.2}, {"assignment": "bend of SiH on two Cl and Si", "at": "Si145", "modes": 1, "harmonic_per_cm": {"r²SCAN+rVV10": 780, "rev-vdW-DF2": 745, "PBEsol": 737}, "normal_intensity_km_per_mol": {"r²SCAN+rVV10": 0.1, "rev-vdW-DF2": 0.0, "PBEsol": 0.0}, "in_plane_intensity_km_per_mol": {"PBEsol": 53}}, {"assignment": "bend of SiH on two Cl and Si", "at": "Si145", "modes": 1, "harmonic_per_cm": {"r²SCAN+rVV10": 744, "rev-vdW-DF2": 712, "PBEsol": 705}, "harmonic_with_D_per_cm": 580, "normal_intensity_km_per_mol": {"r²SCAN+rVV10": 72, "rev-vdW-DF2": 67, "PBEsol": 68}, "in_plane_intensity_km_per_mol": {"PBEsol": 87}}, {"assignment": "bend of SiH on three Si", "at": "Si12", "modes": 2, "harmonic_per_cm": {"r²SCAN+rVV10": 618, "rev-vdW-DF2": 591, "PBEsol": 580}, "range_per_cm": [612, 620], "harmonic_with_D_per_cm": 462, "normal_intensity_km_per_mol": {"r²SCAN+rVV10": 0.6, "rev-vdW-DF2": 0.6, "PBEsol": 0.7}, "in_plane_intensity_km_per_mol": {"PBEsol": 510}}, {"assignment": "antisymmetric Si–Cl stretch of Cl on Si", "at": "Cl146 Cl147", "modes": 1, "harmonic_per_cm": {"r²SCAN+rVV10": 565, "rev-vdW-DF2": 539, "PBEsol": 556}, "normal_intensity_km_per_mol": {"r²SCAN+rVV10": 0.2, "rev-vdW-DF2": 0.1, "PBEsol": 0.1}, "in_plane_intensity_km_per_mol": {"PBEsol": 120}, "bond_Å": {"r²SCAN+rVV10": 2.052, "rev-vdW-DF2": 2.071, "PBEsol": 2.058}, "force_constant_eV_per_Å2": 14.7}, {"assignment": "symmetric Si–Cl stretch of Cl on Si", "at": "Cl146 Cl147", "share_percent": 59, "mixed_with": "Si–Si stretch of SiH on two Cl and Si (31%)", "modes": 1, "harmonic_per_cm": {"r²SCAN+rVV10": 537, "rev-vdW-DF2": 515, "PBEsol": 524}, "normal_intensity_km_per_mol": {"r²SCAN+rVV10": 25, "rev-vdW-DF2": 21, "PBEsol": 25}, "in_plane_intensity_km_per_mol": {"PBEsol": 0.3}, "bond_Å": {"r²SCAN+rVV10": 2.052, "rev-vdW-DF2": 2.071, "PBEsol": 2.058}, "force_constant_eV_per_Å2": 14.7}, {"assignment": "Si–Si stretch of SiH on two Cl and Si", "at": "Si145", "share_percent": 32, "mixed_with": "symmetric Si–Cl stretch of Cl on Si (30%); motion of the slab's own bonds (29%)", "modes": 1, "harmonic_per_cm": {"r²SCAN+rVV10": 450, "rev-vdW-DF2": 432, "PBEsol": 437}, "normal_intensity_km_per_mol": {"r²SCAN+rVV10": 6.6, "rev-vdW-DF2": 7.2, "PBEsol": 5.1}, "in_plane_intensity_km_per_mol": {"PBEsol": 2.3}, "bond_Å": {"r²SCAN+rVV10": 2.319, "rev-vdW-DF2": 2.329, "PBEsol": 2.329}, "force_constant_eV_per_Å2": 9.9}], "agreement": "rev-vdW-DF2's wavenumbers lie a mean 4.2% below r²SCAN+rVV10's, and it agrees on the order of 11 of 11 pairs of bands 20 to 200 cm⁻¹ apart. PBEsol's wavenumbers lie a mean 3.8% below r²SCAN+rVV10's, and it agrees on the order of 11 of 11 pairs of bands 20 to 200 cm⁻¹ apart.", "positions_Å": "Si11 8.47 7.69 13.69; Si12 10.88 7.69 13.72; Si145 7.48 7.71 15.78; Cl146 8.08 6.06 16.84; Cl147 8.02 9.42 16.77; H148 11.34 7.69 15.13; H149 5.99 7.68 15.74"}, "difference_spectrum": {"about": "r²SCAN+rVV10's harmonic spectrum of the moving groups alone, after the step less before, for a field along the normal, with Gaussian lines 20 cm⁻¹ wide at half height. These are its largest peaks above 950 cm⁻¹ that come from the bands given, each as the km/mol of one line of the same height. A band that only shifts makes a loss beside a gain, though one of the two can be too low or too weak to be listed. Gases aren't included. Nor are any groups that were held, whose intensities can change by as much or more, as an adsorbate screens or turns them.", "peaks": [{"per_cm": 2164, "gain": 8.5, "mostly": "Si–H stretch of SiH on three Si"}]}, "notes": ["No bands were calculated before the step, where the reacting site has only bare atoms."], "run_times": ["r²SCAN+rVV10 relaxation in VASP, after a rough warm-up in PBEsol (149 atoms): 1,548 s on 32 vCPUs (AMD EPYC).", "r²SCAN+rVV10 force constants and dipole derivatives by finite differences in VASP, after a rough warm-up in PBEsol, 2 runs (149 atoms): 9,198 to 19,648 s each on 32 vCPUs (AMD EPYC, Intel Xeon).", "r²SCAN+rVV10 forces in two fields along the normal in VASP, after a rough warm-up in PBEsol (149 atoms): 1,832 s on 32 vCPUs (Intel Xeon).", "rev-vdW-DF2 relaxation in VASP, after a rough warm-up in PBEsol (149 atoms): 1,694 s on 16 vCPUs (AMD EPYC).", "rev-vdW-DF2 force constants and dipole derivatives by finite differences in VASP, after a rough warm-up in PBEsol (149 atoms): 15,400 s on 16 vCPUs (AMD EPYC).", "rev-vdW-DF2 forces in two fields along the normal in VASP, after a rough warm-up in PBEsol (149 atoms): 1,390 s on 16 vCPUs (AMD EPYC).", "PBEsol relaxation in VASP, after a rough warm-up in PBEsol (149 atoms): 856 s on 16 vCPUs (Intel Xeon).", "PBEsol force constants and dipole derivatives by finite differences in VASP, after a rough warm-up in PBEsol (149 atoms): 6,627 s on 16 vCPUs (AMD EPYC).", "PBEsol Born charges by perturbation theory in VASP, after a rough warm-up in PBEsol (149 atoms): 2,214 s on 16 vCPUs (AMD EPYC).", "PBEsol forces in two fields along the normal in VASP, after a rough warm-up in PBEsol (149 atoms): 779 s on 16 vCPUs (AMD EPYC)."]}